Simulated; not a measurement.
{"formula": "Na4CoO4", "space_group": "P-1", "property": "effective masses", "method": {"name": "r²SCAN+U without spin–orbit coupling or phonons, as the bare bands' conductivity masses, averaged over each edge's carriers at 300 K", "program": "The DFT code and BoltzTraP2 26.3.1"}, "notes": ["A carrier's mass is the harmonic mean over directions.", "The distance to the next band is the least at one k-point, among the states within 0.1 eV of the edge.", "The moments are held in their order, which a real crystal may have lost at 300 K. Another order, even of nearly the same energy, can halve or double a heavy mass.", "Values are capped at 50 mₑ. A heavier mass is only rough, and the interpolation's noise can make it far too light.", "These masses can depend strongly on the U, and with the same U two codes differed by a quarter in one of our tests. Real carriers in such a crystal may hop as small polarons, which are left out.", "The remaining notes are on the crystal's structure and ground state.", "In our tests on oxides, the gap in r²SCAN with a U missed measured ones by 0.5 eV on average, and was about as often too wide as too narrow.", "r²SCAN+U can choose the wrong magnetic order, or give one to a crystal that really has none."], "caution": "Some of these results are doubtful; see the notes after them.", "structure": {"cell": {"a": 5.656, "b": 5.673, "c": 8.595, "alpha": 71.4, "beta": 80.84, "gamma": 68.28}, "sites": [["Na", "2i", 0.2318, 0.4789, 0.0698], ["Na", "2i", 0.2488, 0.2382, 0.4863], ["Na", "2i", 0.244, 0.6002, 0.6802], ["Na", "2i", 0.2582, 0.0516, 0.8971], ["Co", "2i", 0.2199, 0.843, 0.2543], ["O", "2i", 0.0223, 0.1664, 0.1386], ["O", "2i", 0.0265, 0.6337, 0.3041], ["O", "2i", 0.3539, 0.8458, 0.4279], ["O", "2i", 0.4757, 0.7061, 0.1174]], "relaxed_in": "r²SCAN+U (U = 2.3 eV on Co)", "starting_structure": "a calculated one from the Open Quantum Materials Database"}, "values": {"electron_mass_mₑ": "over 50", "electron_masses_by_direction_mₑ": {"at 30° from a": 25, "at 7° from [11−1]": "over 50", "at 29° from [1−1−1]": "over 50"}, "electron_density_of_states_mass_mₑ": 17, "effective_density_of_conduction_states_at_300_K_per_cm3": 1.8e+21, "distance_to_the_next_conduction_band_of_its_spin_eV": 0.02, "hole_mass_mₑ": 7.5, "hole_masses_by_direction_mₑ": {"at 11° from [11−1]": 2.9, "at 25° from a": 17, "at 29° from b": "over 50"}, "hole_density_of_states_mass_mₑ": 8.5, "effective_density_of_valence_states_at_300_K_per_cm3": 6.2e+20, "distance_to_the_next_valence_band_of_its_spin_eV": 0.02}, "ground_state": {"method": "r²SCAN+U", "program": "dft", "energy_above_hull_meV_per_atom": 0, "magnetic_order": "antiferromagnetic"}, "notes_on_the_results": {"notes": ["Electrons: 25.2 mₑ at 30° from a, 55 at 7° from [11−1] and 880 at 29° from [1−1−1], with a harmonic mean of 51. Their density-of-states mass, with all bands and valleys, is 17.3 mₑ. At the edge's own wavevector, the next band of its spin lies 0.04 eV higher. Among the states within 0.1 eV of the edge, that vertical distance falls to about 0.02 eV.", "Holes: 2.94 mₑ at 11° from [11−1], 16.9 at 25° from a and 450 at 29° from b, with a harmonic mean of 7.48. Their density-of-states mass, with all bands and valleys, is 8.47 mₑ. At the edge's own wavevector, the next band of its spin lies 0.12 eV lower. Among the states within 0.1 eV of the edge, that vertical distance falls to about 0.02 eV.", "The magnetic cell is twice as large as the crystal's primitive cell. That folds the bands, so the next band can be the same one, brought from another wavevector."], "on_the_method": {"known_error": "We have no test on magnets or on bands as narrow as its electrons' and holes', whose masses depend strongly on the functional and the U, and whose real carriers often hop as small polarons."}}, "run_times": {"this_property": ["r²SCAN+U single point with band energies, 4 runs (36 atoms, 84 k-points, spin-polarised): from 85 s (bands at 71 k-points) to 3.0 min (bands at 320 k-points) on 16 vCPUs (AMD EPYC), summing to 9.0 min.", "BoltzTraP2, band interpolation and Boltzmann transport (36 atoms, 30 bands, 339 irreducible k-points): 7 s on 4 vCPUs (AMD EPYC).", "Together these used 2.4 vCPU-hours."]}}